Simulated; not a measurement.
{"formula": "Ca4Ge5Si2", "space_group": "P2/m", "property": "relaxed structure and formation energy", "method": {"name": "r²SCAN", "program": "dft", "known_error": "On alloys and other crystals with few anions or none in our tests, it missed measured formation enthalpies by 0.05 eV per atom and volumes by 1.5% on average. Its competing phases and elements may have used any of our builds. Put on one zero, their energies agreed within 0.13 meV per atom in nine of ten, but about one magnetic run in fifty ended in another state."}, "notes": ["A learned potential took the relaxation's first steps, and DFT finished it. No distortion of lower symmetry was looked for, except any that an order of spins or orbitals brings, so the crystal may be unstable against one.", "The hull is built from a list of measured and predicted phases of these elements, in the same method. Most of those were relaxed by a learned potential and then loosely by DFT, which in a few left the potential's cell as it was.", "The states at the Fermi level are averaged over about 0.1 eV.", "A label such as Ca1 counts that element's sites, in the structure's order.", "The formation energy is relative to fcc Ca, diamond Ge and diamond Si.", "Our list of phases has no other structure of this formula, so none was compared."], "values": {"formation_energy_eV_per_atom": -0.498, "energy_above_hull_meV_per_atom": 67, "cohesive_energy_eV_per_atom": 3.87, "band_gap_eV": 0.0, "states_at_fermi_level_per_eV_per_atom": 0.37, "unenhanced_sommerfeld_coefficient_mJ_per_K2_per_mol_of_atoms": 0.87, "density_g_per_cm3": 3.92, "volume_Å3_per_atom": 22.31, "magnetic_order": "none", "dimensions_of_bonding": 3, "is_polar": false, "nearest_neighbours_Å": {"Si–Si": 2.32, "Ge–Si": 2.42, "Ge–Ge": 2.55, "Ca–Ge": 3.07}, "neighbours": {"Ca1": "6 Ge (2 at 3.12, 2 at 3.15 and 2 at 3.34 Å) and 4 Si (2 at 3.21 and 2 at 3.25 Å)", "Ca2": "8 Ge at 3.07 to 3.29 Å and 2 Si at 3.12 Å", "Ge1": "4 Ge at 2.82 Å and 4 Ca at 3.09 Å", "Ge2": "1 Si at 2.42 Å, 2 Ge at 2.60 and 2.82 Å and 6 Ca (4 at 3.12 and 2 at 3.34 Å)", "Ge3": "1 Si at 2.44 Å, 2 Ge at 2.55 and 2.82 Å and 6 Ca (2 at 3.07, 2 at 3.15 and 2 at 3.29 Å)", "Si": "1 Si at 2.32 Å, 2 Ge at 2.42 and 2.44 Å and 6 Ca (2 at 3.12, 2 at 3.21 and 2 at 3.25 Å)"}, "shortest_distances_of_other_pairs_Å": {"Ca–Ca": 3.8}, "lowest_mixture_of_other_formulas": [{"formula": "CaGe", "space_group": "Cmcm", "share_of_atoms": 0.545, "formation_energy_eV_per_atom": -0.757, "structure_is_from": "the Materials Project"}, {"formula": "CaGe2", "space_group": "R-3m", "share_of_atoms": 0.273, "formation_energy_eV_per_atom": -0.56, "structure_is_from": "the Materials Project"}, {"formula": "Si", "share_of_atoms": 0.182}], "energy_above_that_mixture_meV_per_atom": 67}, "structure": {"cell": {"a": 6.992, "b": 4.42, "c": 7.94, "beta": 90.58}, "sites": [["Ca", "2m", 0.2418, 0, 0.3749], ["Ca", "2m", 0.2703, 0, 0.8699], ["Ge", "1b", 0, 0.5, 0], ["Ge", "2n", 0.0731, 0.5, 0.651], ["Ge", "2n", 0.3812, 0.5, 0.1212], ["Si", "2n", 0.4171, 0.5, 0.6258]], "relaxed_in": "r²SCAN", "before_relaxation": {"source": "a calculated one from the Alexandria database", "space_group": "P2/m", "cell": {"a": 7.013, "b": 4.437, "c": 8.014, "beta": 90.13}, "sites": [["Ca", "2m", 0.2442, 0, 0.379], ["Ca", "2m", 0.2719, 0, 0.8685], ["Ge", "1b", 0, 0.5, 0], ["Ge", "2n", 0.0707, 0.5, 0.6528], ["Ge", "2n", 0.3783, 0.5, 0.1218], ["Si", "2n", 0.4175, 0.5, 0.6265]]}}, "notes_on_the_results": {"notes": ["No moments survive from a start with parallel spins."]}, "run_times": {"relaxation_and_ground_state": ["The learned potential PET-MAD, first guess at the structure, which DFT may not use (11 atoms): 12 s on 4 vCPUs (AMD EPYC).", "r²SCAN single point, 2 runs (11 atoms): 14 s (144 k-points, light settings) and 19 s (48 k-points, spin-polarised) on 4 vCPUs (AMD EPYC).", "r²SCAN single point, 2 runs (11 atoms): 9 s (144 k-points, spin-polarised, light settings) and 13 s (360 k-points) on 16 vCPUs (AMD EPYC).", "r²SCAN relaxation (11 atoms, 168 k-points, 5 steps): 12 s on 16 vCPUs (AMD EPYC).", "r²SCAN single point with band energies (11 atoms, 180 k-points, bands at 261 k-points): 14 s on 16 vCPUs (AMD EPYC).", "Together these used 16 vCPU-minutes."]}}